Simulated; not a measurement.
{"formula": "P", "space_group": "Cmce", "property": "dilute substitutional solute", "of": {"solute": "Cu"}, "method": {"name": "r²SCAN+rVV10 supercell, relaxed in a fixed cell and corrected for its strain", "program": "dft", "known_error": "In pure non-magnetic metals, plain r²SCAN missed 22 measured heats of solution by 0.13 eV on average and up to 0.5, 32 changes of volume by 0.6 Å³ and up to 3.8, with transition metals' the worst, and 18 bindings with a vacancy by 0.07 eV and up to 0.2, and all three heats at saturation were 0.3 to 0.7 eV too high."}, "notes": ["One atom of Cu took the place of one of P in a supercell of 48 atoms that repeats every 9.9 Å, and the atoms were relaxed in the fixed cell.", "No site between the atoms was calculated. Each relaxation kept its starting symmetry, so a lower form with less would have been missed. Zero-point motion and the entropy of vibrations are left out."], "caution": "Some of these results are doubtful; see the notes after them.", "structure": {"cell": {"a": 3.302, "b": 10.695, "c": 4.467}, "sites": [["P", "8f", 0, 0.0991, 0.0851]], "relaxed_in": "r²SCAN+rVV10", "starting_structure": "a measured one from the Crystallography Open Database"}, "values": {"heat_of_solution_from_its_element_eV": null, "heat_of_solution_at_saturation_eV": null, "change_of_volume_Å3_per_solute_atom": null, "strongest_binding_with_a_neighbouring_vacancy_eV": null}, "ground_state": {"method": "r²SCAN+rVV10", "program": "dft", "energy_above_hull_meV_per_atom": 0, "magnetic_order": "none"}, "notes_on_the_results": {"notes": ["With the Cu on P, a check fails. The electrons or holes that it frees crowd the bands of so small a supercell, which can make its energy far too high. With a vacancy of P at 2.25 Å, a check fails. The electrons or holes that it frees crowd the bands of so small a supercell, which can make its energy far too high. So the numbers below are only as calculated, and none counts as a value.", "Its heat of solution is 1.49 eV, counted from fcc Cu (space group Fm-3m). At saturation the heat is 2.25 eV, with a chemical potential, counted from the element at 0 K, of −0.76 eV for Cu, in equilibrium with solid CuP₁₀ from the Materials Project. The higher that is, the less dissolves.", "Relaxing moves the nearest atoms: 3 P by 0.06 Å outwards on average. By the cell's stress and the host's bulk modulus, each atom of Cu would swell the crystal by 2.4 Å³, or 12% of a mean atom's volume. The Cu has next to no moment.", "Its binding energy with a vacancy of P at 2.25 Å is 2.18 eV, so they attract. There the Cu moves 1.13 Å towards the empty site, which is 50% of the way. With other neighbours it is 1.65 eV for P at 2.21 Å. Each is counted from the solute and the vacancy in cells of their own, with every cell corrected for its strain.", "Only the neutral solute was calculated. The host's bands only touch or overlap slightly, so the real crystal may have a gap, and a charged solute may then cost less.", "The remaining notes are on the crystal's structure and ground state.", "The ground state's bands, in r²SCAN+rVV10, touch or overlap only slightly, and that functional can close a real gap."]}, "run_times": {"this_property": ["Choice of a supercell: 2 s on 16 vCPUs (Intel Xeon).", "r²SCAN+rVV10 single point, 3 runs (4 atoms, 1,728 k-points): 8 to 9 s each on 4 vCPUs (AMD EPYC), summing to 26 s.", "r²SCAN+rVV10 single point, 7 runs: from 23 s (47 atoms, 16 k-points, spin-polarised) to 1.8 min (47 atoms, 144 k-points) on 16 vCPUs (AMD EPYC), summing to 6.3 min.", "r²SCAN+rVV10 relaxation in a fixed cell, 8 runs (16 k-points): from 16 s (48 atoms, 6 steps) to 40 s (47 atoms, 10 steps) on 16 vCPUs (AMD EPYC), summing to 3.3 min.", "Together these used 2.6 vCPU-hours.", "Its runs, timed or not, include those on the perfect crystal, but not any shared ones behind its elements' energies and its competing phases."]}}